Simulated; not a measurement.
{"formula": "GdAlO3", "space_group": "Pm-3m", "property": "Bader charges", "method": {"name": "r²SCAN, with Bader's analysis of the density", "program": "our DFT code", "known_error": "In our tests on over 100 crystals, our DFT code's and VASP's mean charges of an element differed by 0.01 e in the median, and by about 0.3 e at most, in perchlorates, where our DFT code's match a calculation with all the electrons."}, "notes": ["A Bader charge is not an oxidation state: in a salt it's usually smaller, and in an alloy it also counts how the atoms share the space.", "Our own script averages the atoms' charges, and gives any maximum of the density on a bond between two like atoms of a non-metal or metalloid to those atoms.", "The remaining notes are on the crystal's structure and ground state.", "The gap in r²SCAN is typically 20 to 30% too narrow, by our tests.", "r²SCAN can choose the wrong magnetic order, or give one to a crystal that really has none."], "values": {"mean_charges_e": {"Gd": 2.19, "Al": 2.6, "O": -1.6}, "mean_basin_volumes_Å3": {"Gd": 13.9, "Al": 2.9, "O": 11.4}}, "structure": {"cell": {"a": 3.705}, "sites": [["Gd", "1a", 0, 0, 0], ["Al", "1b", 0.5, 0.5, 0.5], ["O", "3c", 0, 0.5, 0.5]], "relaxed_in": "r²SCAN", "starting_structure": "a calculated one from the Materials Project"}, "ground_state": {"method": "r²SCAN", "program": "our DFT code", "energy_above_hull_meV_per_atom": 70, "magnetic_order": "antiferromagnetic"}, "notes_on_the_results": {"notes": ["The remaining notes are on the crystal's structure and ground state.", "The crystal lies 70 meV per atom above another structure of this formula, a measured one (COD 2014561) in space group Pnma."]}, "run_times": {"this_property": ["Our DFT code, r²SCAN single point with Bader charges (10 atoms, 7×7×7 k-mesh, spin-polarised): 13 s on 4 vCPUs (AMD EPYC)."]}}